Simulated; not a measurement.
{"formula": "Ca2MgCrN4", "space_group": "Pmn2_1", "property": "large polarons", "method": {"name": "r²SCAN, by Fröhlich's model and Feynman's solution of it, from the band masses, the Born charges and the vibrations at Γ", "program": "dft", "known_error": "In our tests on six simple semiconductors and halides, the electrons' coupling lay within 20% of the value that follows from measurements in five (listed by Devreese, arXiv:cond-mat/0004497) and was half of it in CuCl (whose measured phonon we took from memory), and holes, edges of d or f bands and compounds of Pb, Bi or Po weren't tested."}, "notes": ["Masses are in electron masses, at the polar phonons' energy from each band edge, and α is the Fröhlich coupling. The model leaves out short-range forces, which can trap a carrier whatever its α.", "Here k is in the reciprocal vectors of the cell that is given.", "The remaining notes are on the crystal's structure and ground state.", "The gap in r²SCAN is typically 20 to 30% too narrow, by our tests."], "caution": "Some of these results are doubtful; see the notes after them.", "structure": {"cell": {"a": 6.875, "b": 6.209, "c": 5.384}, "sites": [["Ca", "4b", 0.2487, 0.1888, 0], ["Mg", "2a", 0, 0.3427, 0.4864], ["Cr", "2a", 0, 0.6689, 0.9769], ["N", "2a", 0, 0.4212, 0.1163], ["N", "2a", 0, 0.6287, 0.6652], ["N", "4b", 0.2193, 0.8111, 0.0455]], "relaxed_in": "r²SCAN", "starting_structure": "a calculated one from the Alexandria database"}, "values": {"electron_frohlich_coupling": null, "electron_polaron_binding_meV": null, "electron_polaron_mass_m_e": null, "hole_frohlich_coupling": 2.15, "hole_polaron_binding_meV": 154, "hole_polaron_mass_m_e": 3.2, "mean_longitudinal_polar_phonon_meV": 69}, "ground_state": {"method": "r²SCAN", "program": "dft", "energy_above_hull_meV_per_atom": 106, "magnetic_order": "none"}, "notes_on_the_results": {"notes": ["ε∞ is 5.44 and ε₀ is 12.3, and 1/ε∞ − 1/ε₀, as a mean over directions, is 0.102. The longitudinal polar modes that screen most lie between 40 and 114 meV.", "Electrons, at a point near k = (0, 0.5, 0.26): the conductivity mass is 2.5, and α uses ⟨√m⟩² = 2.6. Summed over the polar modes, α is 2.39, and with a mean phonon of 69 meV the length √(ħ/2mω) is 4.6 Å. The polaron is bound by 170 meV, and its mass is 4.2. So heavy a carrier, with so short a length, may really be a small polaron, which this model doesn't describe. None of these numbers for the electrons counts as a value, since in r²SCAN another valley at Γ, or a flat stretch of the band, lies within 0.05 eV of their edge, and the model leaves that out.", "Holes, at the zone-boundary point k = (0, 0.5, 0): the conductivity mass is 2.1, and α uses ⟨√m⟩² = 2.2. Summed over the polar modes, α is 2.15, and with a mean phonon of 69 meV the length √(ħ/2mω) is 5.0 Å. The polaron is bound by 154 meV, and its mass is 3.2. So heavy a carrier, with so short a length, may really be a small polaron, which this model doesn't describe.", "In this method a strain lowers the structure's energy, so it is mechanically unstable, and these values are for it undistorted."]}, "run_times": {"this_property": ["r²SCAN DFPT Γ-point phonons, permittivity and Born charges with their ground state (16 atoms, 72 k-points, further k-points of its own for the field's response): 51 s on 16 vCPUs (Intel Xeon).", "r²SCAN single point with band energies, 2 runs (16 atoms, 48 k-points): 5 s (bands at 56 k-points) and 22 s (bands at 106 k-points) on 16 vCPUs.", "r²SCAN single point with band energies, 4 runs (16 atoms, 48 k-points): from 14 s to 28 s (both of those: bands at 15 k-points) on 4 vCPUs (Intel Xeon), summing to 78 s.", "Together these used 26 vCPU-minutes."]}}